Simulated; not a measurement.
{"formula": "Sr4PdBi2Sb2", "space_group": "C2/m", "property": "plasma frequency and Fermi velocity", "method": {"name": "r²SCAN+rVV10", "program": "The DFT code and BoltzTraP2 26.3.1", "known_error": "In our tests on 28 metals, its plasma frequencies missed the measured ones by 13% in the median and were mostly too high, most of all in the magnets Fe and FeSn, at 1.7 and 2.6 times the measured."}, "notes": ["BoltzTraP2 interpolated the bands from 557 irreducible k-points. The sums over the Fermi surface are at 300 K, without spin–orbit coupling. The plasma frequency is Drude's, unscreened. All electrons are taken to have one mean free path λ, which isn't calculated. Correlations that make electrons heavier are left out."], "caution": "Some of these results are doubtful; see the notes after them.", "structure": {"cell": {"a": 12.88, "b": 9.168, "c": 4.997, "beta": 91.58}, "sites": [["Sr", "8j", 0.1281, 0.2318, 0.7411], ["Pd", "2a", 0, 0, 0], ["Bi", "4i", 0.4178, 0, 0.7553], ["Sb", "4i", 0.1861, 0, 0.2456]], "relaxed_in": "r²SCAN+rVV10", "starting_structure": "a calculated one from the Alexandria database"}, "values": {"plasma_frequency_eV": 0.84, "rms_fermi_velocity_1e5_m_per_s": 3.91, "resistivity_times_mean_free_path_1e-16_ohm_m2": 283, "lowest_plasma_frequency_eV": 0.63, "highest_plasma_frequency_eV": 1.05, "resistivity_times_mean_free_path_along_best_axis_1e-16_ohm_m2": 187, "resistivity_times_mean_free_path_along_worst_axis_1e-16_ohm_m2": 534}, "ground_state": {"method": "r²SCAN+rVV10", "program": "dft", "energy_above_hull_meV_per_atom": 91, "magnetic_order": "none"}, "notes_on_the_results": {"notes": ["The plasma frequency is 1.05 eV at 19° from [101], 0.80 at 29° from [10−1] and 0.63 along b, with a root mean square of 0.84. On their own k-mesh, these sums have 0.058 states per eV and atom at the Fermi level.", "The resistivity times λ is 187 × 10⁻¹⁶ Ω m² at 17° from [101], 295 at 31° from [10−1] and 534 along b, with a harmonic mean of 283.", "In this method it has few carriers, whose number rests on a slight overlap of the bands, so these figures are only rough.", "The remaining notes are on the crystal's structure and ground state.", "Spin–orbit coupling takes the ground state's density of states at the Fermi level from 0.05 to 0.10 per eV per atom."]}, "run_times": {"this_property": ["r²SCAN+rVV10 single point with band energies, 5 runs (9 atoms, 150 k-points): from 9 s (bands at 78 k-points) to 20 s (bands at 320 k-points) on 16 vCPUs (AMD EPYC), summing to 81 s.", "BoltzTraP2, band interpolation and Boltzmann transport, 3 runs (9 atoms, 3 bands): from 2 s (78 irreducible k-points) to 3 s (557 irreducible k-points) on 4 vCPUs (AMD EPYC), summing to 7 s.", "Together these used 22 vCPU-minutes."]}}